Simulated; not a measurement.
{"formula": "Ca2GeO4", "space_group": "Fddd", "property": "lattice thermal conductivity", "of": {"temperature_K": 600}, "method": {"name": "the phonons' Boltzmann equation with three-phonon, four-phonon and isotope scattering, and wave-like tunnelling between branches, on forces from r²SCAN", "program": "The DFT code, phono3py 4.13 and FourPhonon 1.3, with our own scripts for the force constants", "known_error": "In our test of r²SCAN near 300 K on 7 crystals with such strongly damped phonons, it was typically a factor of 1.4 from the measured value, and mostly too low."}, "notes": ["The crystal is taken as perfectly ordered, and any mixing of its elements on one kind of site, as in a solid solution, would usually lower the conductivity, and greatly if their masses differ widely.", "The conductivity is a mean over directions, for the perfect lattice as it is at 0 K, whether or not that survives to this temperature.", "The force constants were fitted to the forces in 100 randomly displaced supercells, with Born charges found by perturbation theory with r²SCAN.", "The strongest bonds set the cubic forces' share, which says little of a loosely held atom.", "The carriers' medians are weighted by the heat that each mode carries, and that of the free path needn't be the product of the other two. These medians follow whichever modes still carry the heat, so more scattering can raise them.", "Branches are counted from the lowest at each wavevector.", "The phonons' mesh has 700 wavevectors, and a listed mode's share of the heat is that of all its equivalent wavevectors together. The modes nearest Γ also stand for the longer waves that the mesh misses, so their shares, and those of the lowest frequencies, depend on the mesh.", "Tunnelling between branches is in the conductivity, and is left out of the shares of the heat and of the medians.", "Wavevectors q are in the reciprocal axes of the conventional cell.", "The remaining notes are on the crystal's structure and ground state.", "The gap in r²SCAN is typically 20 to 30% too narrow, by our tests."], "caution": "Some of these results are doubtful; see the notes after them.", "values": {"conductivity_W_per_m_K": 3.8, "conductivity_by_axis_W_per_m_K": {"a": 3.2, "b": 3.9, "c": 4.2}, "isotopically_pure_conductivity_W_per_m_K": 3.8, "conductivity_in_100_nm_grains_W_per_m_K": 3.1, "conductivity_by_axis_within_one_100_nm_grain_W_per_m_K": {"a": 2.8, "b": 3.2, "c": 3.3}, "frequency_below_which_heat_is_carried_in_100_nm_grains_cm-1": {"50%": 88, "90%": 247}, "percent_of_heat_by_the_lowest_three_branches_in_100_nm_grains": 67, "lattice_thermal_diffusivity_mm2_per_s": 1.4, "isochoric_heat_capacity_MJ_per_m3_K": 2.76, "heat_carriers": {"median_free_path_nm": 14, "median_speed_km_per_s": 3.3, "median_lifetime_ps": 3.7, "percent_of_heat_capacity_that_carries_half_the_heat": 0.96}, "frequency_below_which_heat_is_carried_cm-1": {"50%": 74, "90%": 212}, "percent_of_heat_by_frequency_cm-1": {"0 to 50": 31, "50 to 100": 37, "100 to 150": 16, "150 to 200": 6, "200 to 250": 3, "250 to 300": 3, "300 to 350": 1, "over 350": 4}, "percent_of_heat_by_branch": {"1": 23, "2": 30, "3": 21, "4": 4, "5": 3, "6": 2, "7 to 42": 17}, "modes_that_carry_the_most_heat": [{"branch": 3, "at": "q = (0, 0, 1/5)", "equivalent_wavevectors": 2, "frequency_cm-1": 42, "speed_km_per_s": 7.7, "lifetime_ps": 18, "percent_of_heat": 2.9}, {"branch": 3, "at": "q = (0, 1/5, 0)", "equivalent_wavevectors": 2, "frequency_cm-1": 45, "speed_km_per_s": 6.6, "lifetime_ps": 17, "percent_of_heat": 2.7}, {"branch": 2, "at": "q = (0, 1/5, 1/5)", "equivalent_wavevectors": 4, "frequency_cm-1": 38, "speed_km_per_s": 4.5, "lifetime_ps": 22, "percent_of_heat": 2.6}, {"branch": 2, "at": "q = (0, 0, 1/5)", "equivalent_wavevectors": 2, "frequency_cm-1": 20, "speed_km_per_s": 3.5, "lifetime_ps": 73, "percent_of_heat": 2.5}, {"branch": 3, "at": "q = (0, 1/5, 1/5)", "equivalent_wavevectors": 4, "frequency_cm-1": 52, "speed_km_per_s": 6.0, "lifetime_ps": 9.7, "percent_of_heat": 2.0}, {"branch": 2, "at": "q = (1/7, 1/5, 1/5)", "equivalent_wavevectors": 8, "frequency_cm-1": 45, "speed_km_per_s": 3.9, "lifetime_ps": 12, "percent_of_heat": 2.0}, {"branch": 2, "at": "q = (1/7, 0, 0)", "equivalent_wavevectors": 2, "frequency_cm-1": 26, "speed_km_per_s": 3.3, "lifetime_ps": 33, "percent_of_heat": 1.5}, {"branch": 3, "at": "q = (1/7, 1/5, 1/5)", "equivalent_wavevectors": 8, "frequency_cm-1": 71, "speed_km_per_s": 5.8, "lifetime_ps": 3.6, "percent_of_heat": 1.4}], "heat_capacity_weighted_anharmonic_linewidth_percent_of_frequency": 4.6, "cubic_forces_at_classical_thermal_displacements_percent_of_harmonic": 23, "four_phonon_percent_of_heat_carrying_phonons_scattering": 9, "tunnelling_percent_of_conductivity": 18}, "structure": {"origin_choice": 2, "cell": {"a": 6.308, "b": 10.105, "c": 12.242}, "sites": [["Ca", "16f", 0.125, 0.4371, 0.125], ["Ge", "8a", 0.125, 0.125, 0.125], ["O", "32h", 0.0371, 0.2629, 0.447]], "relaxed_in": "r²SCAN", "starting_structure": "a calculated one from the Alexandria database"}, "ground_state": {"method": "r²SCAN", "program": "dft", "energy_above_hull_meV_per_atom": 26, "magnetic_order": "none"}, "notes_on_the_results": {"notes": ["The conductivity would be 9% higher without four-phonon scattering, and 1% higher in the relaxation-time approximation.", "Our own correction for the longest sound waves, which phono3py's mesh samples poorly, gives 9% of the conductivity.", "The grains' walls are taken to scatter every phonon. The conductivity in grains includes 0.68 W/(m K) of tunnelling, which was calculated again with the walls' scattering added to the modes' widths. The values by axis within one grain include tunnelling.", "Tunnelling isn't calculated again for the mean values without four-phonon scattering and with one isotope of each element, but is held at 0.68 W/(m K).", "By the fitted force constants, the lowest optical mode at Γ is 99 cm⁻¹, moving the atoms mostly along b, with 40% of its kinetic energy on Ge, 38% on Ca and 21% on O; and the lowest mode of the waves that double the cell, at the zone-boundary point q = (0, 0, 1), is 60 cm⁻¹, moving the atoms mostly along b, with 37% of its kinetic energy on Ca, 35% on Ge and 28% on O. A mode can be low because its atoms are heavy, so these shares needn't show which atom is held most loosely.", "At 600 K its phonons are strongly damped. Heat then also shifts their frequencies, which is left out, and can change the value by a third or more.", "A separate calculation of its harmonic spectrum, by frozen waves, found no imaginary mode at its own wavevectors.", "The remaining notes are on the crystal's structure and ground state.", "The crystal lies 26 meV per atom above another structure of this formula, a measured one (COD 2104154) in space group Pnma."]}, "run_times": {"this_property": ["Drawing of randomly displaced supercells: 2 s on 4 vCPUs (AMD EPYC).", "r²SCAN single point, 72 runs: from 6 s (70 atoms, 4 k-points) to 19 s (70 atoms, 9 k-points) on 16 vCPUs (AMD EPYC), summing to 13 min.", "r²SCAN single point, 32 runs: from 14 s (42 atoms, 4 k-points) to 25 s (42 atoms, 2×2×2 k-mesh) on 4 vCPUs (AMD EPYC), summing to 10 min.", "r²SCAN DFPT permittivity and Born charges with their ground state (14 atoms, 48 k-points, further k-points of its own for the field's response): 13 s on 16 vCPUs (AMD EPYC).", "phono3py and FourPhonon, phonon Boltzmann transport with three-phonon scattering and randomly sampled four-phonon processes, after a fit of force constants to given forces (14 atoms, 700 three-phonon q-points): 8.3 min on 16 vCPUs (AMD EPYC).", "Together these used 6.4 vCPU-hours."]}}